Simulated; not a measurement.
{"material": "amorphous Ta₅₀Ti₂₄La₁₅Nb₁₁ oxide", "nominal_atomic_percent": {"La": 4.64, "Nb": 3.41, "O": 69.04, "Ta": 15.48, "Ti": 7.43}, "how_its_cells_were_made": "The learned potential PET-MAD-S 1.6 cooled 6 melts of about 102 atoms (starting temperature 4100 to 4500 K) at 89 to 98 K/ps, with its pressure corrected to DFT's, to 45% of their starting temperature, and then to 300 K in a few ps. VASP, in r²SCAN+rVV10 without spin, then relaxed each glass's atoms and volume at 0 K. Springs kept the hot anions from pairing. So fast a quench leaves more disorder than a real glass has, and the composition may really crystallise or unmix.", "cell": "Number 2 of 6. One cell's values scatter about the glass's.", "atoms_in_the_cell": {"La": 5, "Nb": 4, "O": 69, "Ta": 15, "Ti": 7}, "structure": {"method": "A learned potential's quench, last relaxed in r²SCAN+rVV10 by our DFT code.", "cubic_cell_side_angstrom": 11.213, "positions_angstrom": {"La": [[10.04, 9.18, 8.29], [4.44, 6.45, 9.09], [8.89, 8.13, 0.63], [0.88, 9.12, 2.52], [6.67, 2.74, 3.42]], "Nb": [[5.91, 8.26, 3.74], [2.69, 0.82, 1.65], [0.82, 3.13, 6.93], [2.56, 4.35, 2.62]], "O": [[2.32, 6.8, 6.45], [4.77, 7.31, 5.23], [9.68, 1.65, 1.86], [1.01, 4.46, 3.84], [9.74, 0.22, 9.8], [7.64, 9.88, 9.43], [9.7, 5.99, 4.21], [7.58, 7.96, 4.46], [7.03, 1.51, 8.98], [4.23, 11.17, 9.42], [2.77, 10.87, 3.24], [5.52, 8.36, 8.1], [4.26, 4.67, 1.76], [1.34, 10.87, 9.63], [7.53, 4.09, 9.04], [4.67, 1.96, 7.69], [5.8, 5.14, 10.45], [10.56, 7.61, 6.3], [8.4, 2.3, 10.9], [10.56, 2.3, 8.0], [7.21, 0.38, 3.05], [4.95, 4.68, 6.56], [2.99, 1.61, 11.14], [6.7, 3.76, 1.07], [0.05, 2.17, 5.54], [6.03, 1.87, 5.58], [6.08, 9.16, 2.06], [5.78, 10.76, 7.28], [2.58, 3.52, 6.41], [3.61, 8.2, 2.91], [9.74, 4.58, 10.42], [6.91, 4.8, 4.48], [8.57, 5.68, 7.0], [8.35, 2.25, 6.5], [5.12, 9.9, 4.6], [9.84, 9.69, 2.39], [4.19, 10.46, 0.93], [8.04, 6.98, 9.7], [1.06, 8.38, 8.37], [2.17, 5.82, 9.03], [9.57, 0.4, 4.5], [5.65, 6.52, 3.01], [1.1, 7.03, 3.77], [8.14, 8.35, 6.94], [2.21, 8.59, 0.61], [10.09, 4.26, 1.89], [3.34, 8.59, 9.44], [7.54, 6.43, 1.26], [4.59, 3.56, 4.21], [7.97, 10.73, 0.82], [1.48, 5.27, 1.51], [4.73, 3.01, 9.9], [10.94, 11.15, 7.4], [4.81, 7.18, 0.33], [4.94, 1.27, 2.37], [6.24, 1.11, 0.02], [0.14, 2.22, 10.72], [8.26, 11.04, 7.01], [2.09, 9.17, 4.87], [0.24, 4.87, 6.99], [3.15, 10.16, 6.89], [10.67, 7.16, 1.78], [3.32, 5.62, 4.03], [10.49, 6.54, 8.78], [1.83, 2.06, 8.46], [10.93, 8.84, 10.56], [3.33, 1.23, 5.32], [2.27, 2.46, 2.45], [1.14, 0.0, 1.3]], "Ta": [[9.97, 3.1, 0.37], [9.06, 0.14, 2.68], [3.52, 1.65, 9.35], [8.97, 6.95, 5.7], [2.67, 7.34, 4.71], [6.56, 3.18, 10.38], [5.2, 5.37, 4.82], [3.44, 10.6, 5.01], [0.98, 6.52, 7.86], [5.93, 11.19, 1.49], [8.84, 5.55, 8.97], [11.02, 5.62, 2.86], [9.79, 1.07, 6.33], [4.29, 2.74, 6.03], [5.87, 5.64, 1.1]], "Ti": [[6.88, 1.19, 7.15], [1.45, 9.12, 10.1], [6.97, 9.46, 7.76], [3.94, 8.57, 1.17], [0.12, 1.02, 9.23], [7.98, 0.35, 10.28], [4.18, 9.75, 8.27]]}}, "density": {"method": "The volume that VASP's r²SCAN+rVV10 gave after the learned potential's quench.", "known_error": "It was 4% from the measured density (root mean square) in 45 oxide glasses and dense films.", "g_per_cm3": 6.15}, "thermal_conductivity": {"method": "Calculated by the harmonic theory of Allen and Feldman, in r²SCAN+rVV10 without spin, by our plane-wave PAW DFT code. That relaxed the cell's atoms again at its volume, to 0.003 eV/Å, and found its force constants by perturbation theory, at 500 eV and Γ. They were interpolated to 4×4×4 wavevectors, with the long-ranged forces of the Born charges. A mode's diffusivity sums its couplings to the others by the heat flux, and we gave that sum's delta function a Gaussian's standard deviation of 1.1 meV, which is four spacings of the lower half of the modes. The modes have Bose–Einstein statistics, and the structure is frozen at every temperature. Anharmonicity, the long free paths of sound waves, any electrons' heat and a film's interfaces are left out.", "known_error": "It usually reads low, and it failed its check on films. For about 55 bulk oxide glasses at room temperature, it gave a median 0.8 of the measured value, and 0.65 to 1.1 for eight in ten. About a quarter of those were measured as diffusivities, which we multiplied by our own heat capacities. For 19 oxide and nitride films the median was 0.8 too, but that range was 0.5 to 1.6, and it predicted the changes between one laboratory's films no better than assuming none. In–Zn and In–Ga–Zn oxides read 0.45 to 0.75, and no oxide of Hf or Zr could be checked. Other temperatures are nearly unchecked, and the cold values can be much lower still, as Si₃N₄'s was at 100 K.", "at_300_k_w_per_m_k": 0.694, "along_x_y_and_z_at_300_k_w_per_m_k": [0.711, 0.691, 0.68], "by_temperature_w_per_m_k": {"100 K": 0.361, "150 K": 0.491, "200 K": 0.582, "250 K": 0.647, "300 K": 0.694, "400 K": 0.753, "500 K": 0.787, "600 K": 0.808}}, "dielectric_response": {"method": "Perturbation theory in r²SCAN+rVV10 by our DFT code, on a shifted 2×2×2 mesh, with the ions' part from the harmonic modes at Γ. One soft mode can dominate that part in a cell.", "known_error": "These weren't themselves checked against measurements. In 356 oxide cells both constants were a median 2% above those of a method in VASP, whose static constant erred by about 25% against measured oxides. That one was 1.6 to 1.8 times too high for five of nine films with much La or Zr, and only 0.4 to 0.6 of the four highest measured constants, those of Nb₂O₅, SrTa₂O₆, LaLuO₃ and a bismuth borate.", "electronic_dielectric_constant": 4.35, "static_dielectric_constant": 20.9, "mean_born_charges_e": {"La": 4.37, "Nb": 5.85, "O": -2.48, "Ta": 6.13, "Ti": 4.81}}, "run_times": ["r²SCAN+rVV10 relaxation, perturbation theory with a field and Allen–Feldman sums in our DFT code (100 atoms): 662 s on 16 vCPUs (AMD EPYC)."]}